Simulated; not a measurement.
{"formula": "Sc4As2PS", "space_group": "P2/m", "property": "orbital make-up of the electronic states", "method": {"name": "r²SCAN, with Löwdin's projections of the states", "program": "our DFT code", "known_error": "In our tests on 61 crystals, our DFT code and VASP agreed within 0.05 eV on a centre and 1 point on a share nine times in ten, but another choice of orbitals often changes a share by 10 to 60% of itself, and typically moves a centre by 0.1 eV, or by 0.3 for an early metal's d and 0.7 for a metal's p."}, "notes": ["Our DFT code projects the states on free atoms' orbitals, made orthogonal by Löwdin's method, and our own script averages over energy, so counts and shares are approximate.", "A shell's centre is the mean energy of the middle 80% of its filled states, over all its element's atoms, and its marks are the means around their 10% and 90% points. Its count includes its share of the bonds, so a formally empty shell has one too.", "Energies are from the Fermi level, and states are counted down to −17 eV. A shell may have gaps between its marks, so its centre is a mean and needn't be a level. Weight in a distant band can pull a mark far out, and the centre too.", "Densities of states are of both spins, and are converged to about 5%, except beside narrow peaks and in dips. Those at the Fermi level are averaged over about 0.1 eV, so beside a steep edge they take in its tail.", "The rest of the states lies in shells that aren't named, such as most elements' outer s, or in no orbital, as between the atoms. Most metals' empty p shells aren't projected on, so their neighbours' counts and shares take in part of that weight.", "The d shell of Sc is wide enough to take in part of the neighbours' states, so its weight in the filled states and at the Fermi level can be too high."], "values": {"filled_shells": {"Sc 3d": {"electrons_per_atom": 1.8, "centre_eV": -3.27, "lower_mark_eV": null, "upper_mark_eV": -0.9}, "As 4s": {"electrons_per_atom": 1.6, "centre_eV": -11.32, "lower_mark_eV": -12.0, "upper_mark_eV": -10.3}, "As 4p": {"electrons_per_atom": 4.1, "centre_eV": -3.17, "lower_mark_eV": -4.9, "upper_mark_eV": -1.9}, "P 3p": {"electrons_per_atom": 4.1, "centre_eV": -3.33, "lower_mark_eV": -5.0, "upper_mark_eV": -2.1}, "S 3p": {"electrons_per_atom": 4.8, "centre_eV": -5.12, "lower_mark_eV": -6.0, "upper_mark_eV": -3.4}}, "states_at_the_fermi_level_per_eV_per_atom": 0.23, "mean_states_per_eV_per_atom_in_ranges_from_the_fermi_level": {"−1.5 to 0 eV": 0.13, "−0.3 to 0 eV": 0.19, "0 to 0.3 eV": 0.3, "0 to 1.5 eV": 0.6}, "shares_at_the_fermi_level_percent": {"Sc 3d": 82, "As 4p": 7, "P 3p": 3, "S 3p": 2, "the rest": 6}, "states_at_the_fermi_level_per_eV_per_atom_of_its_element": {"Sc 3d": 0.37, "As 4s": 0.001, "As 4p": 0.063, "P 3p": 0.055, "S 3p": 0.041}}, "structure": {"cell": {"a": 6.577, "b": 3.798, "c": 6.576, "beta": 109.43}, "sites": [["Sc", "2m", 0.2451, 0, 0.7442], ["Sc", "2n", 0.2471, 0.5, 0.2529], ["As", "1a", 0, 0, 0], ["As", "1e", 0.5, 0.5, 0], ["P", "1f", 0, 0.5, 0.5], ["S", "1g", 0.5, 0, 0.5]], "relaxed_in": "r²SCAN", "starting_structure": "a calculated one from the Alexandria database"}, "ground_state": {"method": "r²SCAN", "program": "our DFT code", "energy_above_hull_meV_per_atom": 8, "magnetic_order": "none"}, "notes_on_the_results": {"notes": ["Part of Sc 3d lies far down, among the s bands, which pull its lower mark down to −8.3 eV, so that isn't given as a value.", "Within 1.5 eV of the Fermi level the density of states, per eV and atom and averaged over about 0.1 eV, is highest (1.21) at the upper end of that range. Within 1.5 eV of the Fermi level it is lowest (0.071) at −0.90 eV."]}, "run_times": {"this_property": ["Our DFT code, r²SCAN single point with density of states (8 atoms, 324 k-points, 2,057-point k-mesh for the density of states): 27 s on 16 vCPUs (AMD EPYC)."]}}